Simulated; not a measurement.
{"formula": "ScTi3S6", "space_group": "P-1", "property": "plasma frequency and Fermi velocity", "method": {"name": "r²SCAN", "program": "The DFT code and BoltzTraP2 26.3.1", "known_error": "In our tests on 28 metals, its plasma frequencies missed the measured ones by 13% in the median and were mostly too high, most of all in the magnets Fe and FeSn, at 1.7 and 2.6 times the measured."}, "notes": ["BoltzTraP2 interpolated the bands from 2300 irreducible k-points. The sums over the Fermi surface are at 300 K, without spin–orbit coupling. The plasma frequency is Drude's, unscreened. All electrons are taken to have one mean free path λ, which isn't calculated. Correlations that make electrons heavier are left out.", "These are the figures of the magnetic order that is given, and can change much with that order."], "caution": "Some of these results are doubtful; see the notes after them.", "values": {"plasma_frequency_eV": 0.87, "rms_fermi_velocity_1e5_m_per_s": 1.76, "resistivity_times_mean_free_path_1e-16_ohm_m2": 126, "lowest_plasma_frequency_eV": 0.52, "highest_plasma_frequency_eV": 1.28, "resistivity_times_mean_free_path_along_best_axis_1e-16_ohm_m2": 67.9, "resistivity_times_mean_free_path_along_worst_axis_1e-16_ohm_m2": 278}, "structure": {"cell": {"a": 5.995, "b": 6.013, "c": 7.017, "alpha": 65.45, "beta": 65.17, "gamma": 60.19}, "sites": [["Sc", "1a", 0, 0, 0], ["Ti", "1h", 0.5, 0.5, 0.5], ["Ti", "2i", 0.1605, 0.1911, 0.4892], ["S", "2i", 0.0909, 0.4174, 0.742], ["S", "2i", 0.2401, 0.9074, 0.2702], ["S", "2i", 0.4183, 0.762, 0.732]], "relaxed_in": "r²SCAN", "starting_structure": "a calculated one from the Open Quantum Materials Database"}, "ground_state": {"method": "r²SCAN", "program": "dft", "energy_above_hull_meV_per_atom": 29, "magnetic_order": "antiferromagnetic"}, "notes_on_the_results": {"notes": ["The plasma frequency is 1.28 eV at 2° from a, 0.62 at 14° from the normal to the ac plane and 0.52 normal to the ab plane, with a root mean square of 0.87. On their own k-mesh, these sums have 0.18 states per eV and atom at the Fermi level.", "The resistivity times λ is 67.9 × 10⁻¹⁶ Ω m² at 3° from a, 182 at 13° from the normal to the ac plane and 278 at 2° from the normal to the ab plane, with a harmonic mean of 126.", "In this method it has few carriers, whose number rests on a slight overlap of the bands, so these figures are only rough.", "The remaining notes are on the crystal's structure and ground state.", "The crystal's relaxation began in space group R-3 with 10 atoms in the primitive cell, and didn't keep that symmetry.", "DFT often gives a metal weak moments that the real one lacks, so this one's may not be real.", "Against the structure on which the magnetic orders were first compared, the lowest one's relaxation shifts atoms by up to 0.11 Å.", "The ground state's bands, in r²SCAN, touch or overlap only slightly, and that functional can close a real gap."]}, "run_times": {"this_property": ["r²SCAN single point with band energies, 11 runs (20 atoms, 392 k-points, spin-polarised): from 1.9 min (bands at 110 k-points) to 2.9 min (bands at 320 k-points) on 16 vCPUs (AMD EPYC), summing to 28 min.", "BoltzTraP2, band interpolation and Boltzmann transport, 4 runs (20 atoms, 14 bands): from 4 s (110 irreducible k-points) to 22 s (2,300 irreducible k-points) on 4 vCPUs (AMD EPYC), summing to 35 s.", "Together these used 7.6 vCPU-hours."]}}